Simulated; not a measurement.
{"formula": "Na3BaSr2BiSb2", "space_group": "Amm2", "property": "orbital make-up of the electronic states", "method": {"name": "r²SCAN+rVV10, with Löwdin's projections of the states", "program": "our DFT code", "known_error": "In our tests on 61 crystals, our DFT code and VASP agreed within 0.05 eV on a centre and 1 point on a share nine times in ten, but another choice of orbitals often changes a share by 10 to 60% of itself, and typically moves a centre by 0.1 eV, or by 0.3 for an early metal's d and 0.7 for a metal's p."}, "notes": ["Our DFT code projects the states on free atoms' orbitals, made orthogonal by Löwdin's method, and our own script averages over energy, so counts and shares are approximate.", "A shell's centre is the mean energy of the middle 80% of its filled states, over all its element's atoms, and its marks are the means around their 10% and 90% points. Its count includes its share of the bonds, so a formally empty shell has one too.", "Energies are from the valence-band top, and states are counted down to −17 eV. A shell may have gaps between its marks, so its centre is a mean and needn't be a level. Weight in a distant band can pull a mark far out, and the centre too.", "The shares of the highest filled and the lowest empty state are means over any states that are degenerate with them. Those within 0.3 eV can differ, since a flatter band nearby can outweigh that state.", "The rest of the states lies in shells that aren't named, such as most elements' outer s, or in no orbital, as between the atoms. Most metals' empty p shells aren't projected on, so their neighbours' counts and shares take in part of that weight.", "The empty d shells of Ba and Sr are projected on for the shares, and not for the counts.", "The d shells of Ba and Sr are wide enough to take in part of the neighbours' states, so their weight in the filled states can be too high.", "These states are calculated without spin–orbit coupling, which would split Ba 5p, Bi 6p and Sb 5p.", "The remaining notes are on the crystal's structure and ground state.", "Without spin–orbit coupling, the gap in r²SCAN+rVV10 of a compound of Pb, Bi or Po can be far wider than the real one, as it is in PbTe and Bi₂Te₃.", "With spin–orbit coupling a gap in r²SCAN+rVV10 is usually too narrow, so it needn't be nearer the real one than the gap without."], "structure": {"cell": {"a": 4.939, "b": 14.58, "c": 8.256}, "sites": [["Na", "2a", 0, 0, 0], ["Na", "4d", 0, 0.122, 0.3647], ["Ba", "2b", 0.5, 0, 0.6703], ["Sr", "4e", 0.5, 0.2102, 0.0359], ["Bi", "2b", 0.5, 0, 0.2371], ["Sb", "4d", 0, 0.1712, 0.7468]], "relaxed_in": "r²SCAN+rVV10", "starting_structure": "a calculated one from the Open Quantum Materials Database"}, "values": {"filled_shells": {"Ba 5p": {"electrons_per_atom": 6.0, "centre_eV": -13.55, "lower_mark_eV": -13.6, "upper_mark_eV": -13.5}, "Bi 6s": {"electrons_per_atom": 1.8, "centre_eV": -9.76, "lower_mark_eV": -9.8, "upper_mark_eV": -9.4}, "Bi 6p": {"electrons_per_atom": 4.8, "centre_eV": -1.16, "lower_mark_eV": -2.2, "upper_mark_eV": -0.4}, "Sb 5s": {"electrons_per_atom": 1.8, "centre_eV": -8.02, "lower_mark_eV": -8.2, "upper_mark_eV": -7.5}, "Sb 5p": {"electrons_per_atom": 4.9, "centre_eV": -1.15, "lower_mark_eV": -2.2, "upper_mark_eV": -0.5}}, "shares_within_0.3_eV_of_the_valence_band_top_percent": {"Bi 6p": 53, "Sb 5p": 31, "Sr 4d": 9, "Ba 5d": 5, "the rest": 3}, "shares_within_0.3_eV_of_the_conduction_band_bottom_percent": {"Sr 4d": 39, "Ba 5d": 39, "Sb 5p": 2, "Sb 5s": 1, "Bi 6p": 1, "Bi 6s": 1, "the rest": 16}, "shares_of_the_highest_filled_state_percent": {"Bi 6p": 54, "Sb 5p": 33, "Sr 4d": 7, "Ba 5d": 4, "the rest": 1}, "shares_of_the_lowest_empty_state_percent": {"Sr 4d": 45, "Ba 5d": 30, "Sb 5s": 4, "Bi 6s": 1, "Sb 5p": 1, "the rest": 19}}, "ground_state": {"method": "r²SCAN+rVV10", "program": "our DFT code", "energy_above_hull_meV_per_atom": 3, "magnetic_order": "none"}, "notes_on_the_results": {"notes": ["The highest energy at which Ba 5p holds most of the states is −13.39 eV, and the next band begins 3.50 eV above that."]}, "run_times": {"this_property": ["Our DFT code, r²SCAN+rVV10 single point with density of states, 2 runs (9 atoms, 80 k-points, 704-point k-mesh for the density of states): 49 to 65 s each on 16 vCPUs (Intel Xeon).", "Of these, the runs added for the analysis of the shells (methods run: r²SCAN+rVV10) used 17 vCPU-minutes.", "Of these, the runs added for the analysis of the band edges (methods run: r²SCAN+rVV10) used 13 vCPU-minutes.", "A calculation may also rest on runs that weren't added for it."]}}